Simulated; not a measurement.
{"formula": "ZnMnP2O7", "space_group": "P2_1/c", "property": "relaxed structure and formation energy", "method": {"name": "r²SCAN+U (U = 1.7 eV on Mn)", "program": "dft", "known_error": "On oxides and halides with a U in our tests, it missed measured formation enthalpies by 0.03 eV per atom and volumes by 1% on average. Its competing phases and elements may have used any of our builds. Put on one zero, their energies agreed within 0.13 meV per atom in nine of ten, but about one magnetic run in fifty ended in another state."}, "notes": ["A learned potential took the relaxation's first steps, and DFT finished it. No distortion of lower symmetry was looked for, except any that an order of spins or orbitals brings, so the crystal may be unstable against one.", "The hull is built from a list of measured and predicted phases of these elements, in the same method. Most of those were relaxed by a learned potential and then loosely by DFT, which in a few left the potential's cell as it was.", "The energies of the metals with a U, and of O₂, F₂ and Cl₂, each have a shift that is fitted to measured formation enthalpies.", "A label such as P1 counts that element's sites, in the structure's order.", "The formation energy is relative to hcp Zn, Mn's fitted energy, black P (measured enthalpies usually start from red P or else from white P, which lies higher) and O₂'s fitted energy.", "The relaxed crystal is itself among the listed phases, one from the Materials Project.", "In our tests on oxides of divalent Mn or Ni, the gap in r²SCAN with a U was mostly too narrow, by up to 1.8 eV.", "r²SCAN+U can choose the wrong magnetic order, or give one to a crystal that really has none."], "structure": {"cell": {"a": 7.05, "b": 8.489, "c": 9.085, "beta": 112.68}, "sites": [["Zn", "4e", 0.1975, 0.0603, 0.3154], ["Mn", "4e", 0.2637, 0.068, 0.8946], ["P", "4e", 0.0315, 0.7199, 0.9682], ["P", "4e", 0.4356, 0.7362, 0.2549], ["O", "4e", 0.0115, 0.0887, 0.6547], ["O", "4e", 0.0445, 0.6182, 0.3985], ["O", "4e", 0.1235, 0.2248, 0.4519], ["O", "4e", 0.2494, 0.6728, 0.0983], ["O", "4e", 0.3817, 0.24, 0.296], ["O", "4e", 0.3809, 0.6047, 0.7987], ["O", "4e", 0.466, 0.61, 0.3813]], "relaxed_in": "r²SCAN+U (U = 1.7 eV on Mn)", "before_relaxation": {"source": "a calculated one from the Materials Project", "space_group": "P2_1/c", "cell": {"a": 7.126, "b": 8.573, "c": 9.238, "beta": 112.62}, "sites": [["Zn", "4e", 0.1989, 0.0588, 0.3168], ["Mn", "4e", 0.2634, 0.0695, 0.8912], ["P", "4e", 0.033, 0.7233, 0.9696], ["P", "4e", 0.4375, 0.735, 0.2572], ["O", "4e", 0.0081, 0.0904, 0.6503], ["O", "4e", 0.0457, 0.6161, 0.3977], ["O", "4e", 0.1227, 0.2287, 0.452], ["O", "4e", 0.2488, 0.6782, 0.1009], ["O", "4e", 0.3825, 0.2397, 0.2968], ["O", "4e", 0.3883, 0.6092, 0.8098], ["O", "4e", 0.4701, 0.603, 0.3772]]}}, "values": {"formation_energy_eV_per_atom": -2.371, "energy_above_hull_meV_per_atom": 0, "band_gap_eV": 3.81, "gap_is_direct": false, "least_direct_gap_eV": 3.94, "density_g_per_cm3": 3.9, "volume_Å3_per_atom": 11.4, "magnetic_order": "antiferromagnetic", "kind_of_order_is_decided_in_this_method": true, "net_moment_μB_per_formula_unit": 0.0, "dimensions_of_bonding": 3, "is_polar": false, "nearest_neighbours_Å": {"P–O": 1.5, "Zn–O": 1.95, "Mn–O": 2.11}, "neighbours": {"Zn": "5 O at 1.95 to 2.09 Å", "Mn": "6 O at 2.11 to 2.23 Å", "P1 and P2": "4 O at 1.50 to 1.61 Å", "O1, O2, O3 and O5": "1 P at 1.52 to 1.53 Å, 1 Zn at 2.04 to 2.09 Å and 1 Mn at 2.17 to 2.23 Å", "O4": "2 P at 1.59 and 1.61 Å (143° apart)", "O6": "1 P at 1.50 Å and 1 Zn at 1.95 Å (P–O–Zn 156°)", "O7": "1 P at 1.52 Å and 2 Mn at 2.11 and 2.22 Å"}, "shortest_distances_of_other_pairs_Å": {"Zn–Mn": 3.23, "Mn–Mn": 3.34}, "lowest_mixture_of_other_formulas": [{"formula": "Mn2P2O7", "space_group": "C2/m", "share_of_atoms": 0.5, "formation_energy_eV_per_atom": -2.459}, {"formula": "Zn2P2O7", "space_group": "Pbcm", "share_of_atoms": 0.5, "formation_energy_eV_per_atom": -2.282, "structure_is_from": "the Materials Project"}], "energy_above_that_mixture_meV_per_atom": -1}, "notes_on_the_results": {"notes": ["Through its 5 O, Zn shares edges with 2 Mn, and corners with 5 P. Through its 6 O, Mn shares edges with 2 Zn and 1 Mn, and corners with 6 P. Through its 4 O, P1 shares corners with 3 Zn, 3 Mn and 1 P (P–O–P 143°). Through its 4 O, P2 shares corners with 2 Zn, 3 Mn and 1 P (P–O–P 143°).", "The Zn₂P₂O₇ in the mixture lies 3 meV per atom below a measured form, which is in space group C2/c (COD 2310787).", "Another structure of this formula, one from the Materials Project in space group P-1, lies 8 meV per atom above the crystal.", "Occupations of the d shells' natural orbitals, out of 1 for each spin, with U = 1.7 eV on Mn: Mn, majority 1.00 × 3, 0.99 × 2 and minority 0.08, 0.07, 0.03, 0.02 × 2.", "The band gap is indirect, from the zone-boundary point k = (0.5, 0, 0) to Γ. The least direct gap lies at Γ. Here k is in the reciprocal axes of the conventional cell."]}, "run_times": {"relaxation_and_ground_state": ["The learned potential PET-OMat, first guess at the structure, which DFT may not use (44 atoms): 10 s on 4 vCPUs (Intel Xeon).", "r²SCAN+U single point, 19 runs (spin-polarised): from 12 s (44 atoms, 24 k-points, light settings) to 73 s (44 atoms, 72 k-points) on 16 vCPUs (AMD EPYC), summing to 7.6 min.", "r²SCAN+U relaxation (44 atoms, 24 k-points, spin-polarised, 6 steps): 34 s on 16 vCPUs (AMD EPYC).", "r²SCAN+U single point with band energies, 2 runs (44 atoms, 72 k-points, spin-polarised): 62 s (bands at 33 k-points) and 1.8 min (bands at 107 k-points) on 16 vCPUs (AMD EPYC).", "Together these used 2.9 vCPU-hours."]}}